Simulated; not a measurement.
{"reaction": "TaH5 + H2S → TaH4(SH) + H2", "what": "Exchange of H in tantalum pentahydride with H2S, in the gas", "ligands": {"SH": "sulfanyl"}, "about": "Each species is calculated as one uncharged molecule in vacuum, in its lowest form found, whatever its form in a real solid, liquid or vapour. Molecules are chosen to fill series, and some have never been made.", "series": ["Exchange of X in TaX5 with H2S, in the gas", "Exchange of H in TaH5 with a co-reactant, in the gas"], "method": {"program": "The DFT code, in Gaussian basis sets, with all electrons and scalar relativity (X2C).", "structures": "Shapes, conformers and spins were searched with the learned potential OrbMol-v2. The lowest few of each spin were then relaxed in PBE0-D3(BJ), which also gave the harmonic vibrations. That used x2c-TZVPPall on C and H, and the energies' basis on other atoms.", "energies": "Single points on those structures, each with a search for lower electronic states, in x2c-TZVPPall (quadruple zeta from K on) with added diffuse functions, and with no counterpoise correction. Open shells are unrestricted, and so is a singlet where that lowers it. Each species has the spin that is lowest in ωB97M-V, which is the main method. ωB97M(2) is a double hybrid.", "CCSD(T)": "On restricted Hartree–Fock orbitals, in x2c-TZVPPall, plus MP2's change on going to x2c-QZVPPall with added diffuse functions. Hf to Hg instead have cc-pwCVTZ-PP and cc-pwCVQZ-PP, with core potentials. The valence is correlated, with any shells just under it, and the rest is frozen. It isn't extrapolated to a complete basis.", "thermal_terms": "An ideal gas at 1 bar, of rigid rotors with PBE0-D3(BJ)'s unscaled harmonic vibrations. The entropy of modes under about 100 cm⁻¹ is damped by Grimme's formula. Only one conformer counts, so entropies and free energies of floppy molecules are rough. All the methods share these terms, and the spin–orbit shift.", "charges_and_bond_orders": "Intrinsic charges and spin populations come from the DFT code's own form of intrinsic atomic orbitals, and bond orders are Wiberg–Mayer indices in similar orbitals.", "spin_orbit_coupling": "Its shift is that of self-consistent two-component PBE0, in a triple-zeta basis with spin–orbit core potentials on heavy atoms. A light degenerate radical has its first-order lowering instead, and a free F, Cl or Br atom has its hydride's shift plus that lowering (an atom's from the DFT code's built-in PBE atom)."}, "check_against_measurements": "This reaction counts as unchecked, as the check had too few cases like it. On 30 measured exchange enthalpies (nearly all the mean, per ligand, of replacing all of a centre's halides, methyls or hydrides with HF or water), ωB97M-V is off by a mean of 5 kJ/mol (11%), and passes the marks that were set beforehand.", "check_of_the_search": "Of 139 random reactions that were searched again, with 2.5 times the effort and other random starts, 0 of 263 species and 2 of 32 saddles came out over 4 kJ/mol lower. The largest fall in a barrier was 41 kJ/mol (13%). The reaction enthalpies moved by a mean of 0.1 kJ/mol (0.04%). That leaves out 1 whose repeat hadn't ended.", "products_less_reactants": {"enthalpy_at_298_K_kJ_per_mol": {"ωB97M-V": -130.5, "PBE0-D3(BJ)": -140.2, "r²SCAN-D4": -147.7, "ωB97M(2)": -142.4, "CCSD(T)": -144.1}, "agreement": "The 5 values agree on its sign. They span 17 kJ/mol, or 13% of ωB97M-V's.", "its_parts_kJ_per_mol": {"ωB97M-V electronic energy": -130.8, "spin–orbit shift": 0.8, "PBE0-D3(BJ) zero-point energy": -1.3, "heating to 298 K": 0.8}, "PBE0-D3(BJ)_entropy_at_298_K_J_per_mol_K": -28, "ωB97M-V_Gibbs_energy_at_1_bar_kJ_per_mol": {"298 K": -122, "500 K": -117, "700 K": -113}, "D3(BJ)_dispersion's_part_of_PBE0's_value_kJ_per_mol": -4.3}, "barrier": {"path": "One step, in the reactant's spin, in which one molecule of the co-reactant binds to the centre, and passes a hydrogen to the leaving ligand's donor atom. No other mechanism was searched, and one may be faster. Any complex of the two reactants isn't calculated here. Where a Lewis acid meets a base such as NH3 or H2O, the barrier from their complex can be higher by 100 kJ/mol or more.", "search": "It's the lowest found in 16 tries with the learned potential OrbMol-v2, refined in PBE0-D3(BJ). It was followed downhill to both sides in PBE0-D3(BJ) too.", "check_against_measurements": "This kind of step is unchecked, as the check had no such case. A check on 9 measured activation energies (of β-hydride elimination from alkyls of B, Al and Ga, and of the decay of SiH4, Si2H6 and GeH4) missed its marks, as only 5 gave a saddle in PBE0. With ωB97M-V added for such saddles, 9 of the same cases give one, and ωB97M-V is off by a mean of 10 kJ/mol (6.3%), and most on Si2H6, whose saddle lies under its products. Its changes between like molecules are 83% off, and too few are clear for a verdict.", "notes": ["The saddle lies below the separate reactants, which first bind to each other."], "from_the_separate_reactants_to_the_saddle_without_tunnelling": {"enthalpy_at_298_K_kJ_per_mol": {"ωB97M-V": -4.7, "PBE0-D3(BJ)": -30.7, "r²SCAN-D4": -35.3, "ωB97M(2)": -14.1, "CCSD(T)": -13.0}, "agreement": "The 5 values agree on its sign. They span 31 kJ/mol, or 658% of ωB97M-V's.", "its_parts_kJ_per_mol": {"ωB97M-V electronic energy": -6.5, "spin–orbit shift": 1.2, "PBE0-D3(BJ) zero-point energy": 7.0, "heating to 298 K": -6.4}, "PBE0-D3(BJ)_entropy_at_298_K_J_per_mol_K": -142, "ωB97M-V_Gibbs_energy_at_1_bar_kJ_per_mol": {"298 K": 38, "500 K": 66, "700 K": 95}, "D3(BJ)_dispersion's_part_of_PBE0's_value_kJ_per_mol": -8.3}, "saddle_in_PBE0-D3(BJ)": {"imaginary_wavenumber_cm⁻¹": 689, "breaking": [{"bond": "S–H", "length_Å": 1.571, "order": 0.52}, {"bond": "Ta–H", "length_Å": 1.867, "order": 0.54}], "forming": [{"bond": "H–H", "length_Å": 1.131, "order": 0.29}, {"bond": "Ta–S", "length_Å": 2.601, "order": 0.56}], "moving_hydrogen's_intrinsic_charge_e": 0.12, "centre's_intrinsic_charge_e": 0.94, "atoms_Å": "Ta 0.000 0.000 0.000; H 1.284 0.846 0.800; H -0.623 0.403 -1.603; H -0.625 1.500 0.658; H -0.887 -1.516 0.634; H 1.338 -0.012 -1.088; S 1.667 -1.561 1.244; H 0.099 -1.633 1.176; H 1.459 -2.815 0.789"}}, "rates": {"method": "Transition-state theory for this one path, with no tunnelling or recrossing, for a free precursor molecule in 100 Pa of the co-reactant. It's capped where the step or its reverse would outrun the collisions of hard spheres 5 Å across. Where the two bind by over about 90 kJ/mol, most of the precursor can be held as their complex, and reacts more slowly than this. It's the forward rate alone, in the high-pressure limit, so a small molecule at a reactor's pressure can be far slower, and a surface far faster. The rates aren't checked against measurements, and an error of 10 kJ/mol changes one 8-fold at 300 °C. The methods share their entropies, whose error can be tenfold too, and isn't in the spread.", "200 °C": {"log10_of_the_rate_per_s": {"ωB97M-V": 3.1, "PBE0-D3(BJ)": 6.0, "r²SCAN-D4": 6.5, "ωB97M(2)": 4.1, "CCSD(T)": 4.0}, "spread_across_methods_in_powers_of_ten": 3.4, "in_ωB97M-V": {"set_by": "the saddle", "ΔH_kJ_per_mol": -5, "log10_of_the_prefactor_of_exp(−ΔH/RT)_per_s": 2.5}}, "300 °C": {"log10_of_the_rate_per_s": {"ωB97M-V": 3.1, "PBE0-D3(BJ)": 5.4, "r²SCAN-D4": 5.9, "ωB97M(2)": 3.9, "CCSD(T)": 3.8}, "spread_across_methods_in_powers_of_ten": 2.8, "in_ωB97M-V": {"set_by": "the saddle", "ΔH_kJ_per_mol": -5, "log10_of_the_prefactor_of_exp(−ΔH/RT)_per_s": 2.6}}, "400 °C": {"log10_of_the_rate_per_s": {"ωB97M-V": 3.1, "PBE0-D3(BJ)": 5.1, "r²SCAN-D4": 5.5, "ωB97M(2)": 3.8, "CCSD(T)": 3.7}, "spread_across_methods_in_powers_of_ten": 2.4, "in_ωB97M-V": {"set_by": "the saddle", "ΔH_kJ_per_mol": -4, "log10_of_the_prefactor_of_exp(−ΔH/RT)_per_s": 2.8}}}, "species": [{"species": "TaH5", "name": "tantalum pentahydride", "formula": "H5Ta", "spin": "singlet", "starts_relaxed": {"by the learned potential": 16, "by DFT, until clearly higher": 3}, "in_PBE0-D3(BJ)": {"bonds_to_the_centre": [{"ligand": "H", "count": 4, "distances_Å": {"Ta–H": 1.743}, "bond_order": 0.9, "relaxed_force_constant_N_per_m": 184, "ligand's_intrinsic_charge_e": -0.21}, {"ligand": "H", "count": 1, "distances_Å": {"Ta–H": 1.78}, "bond_order": 0.91, "relaxed_force_constant_N_per_m": 198, "ligand's_intrinsic_charge_e": -0.31}], "angles_degrees": {"H–Ta–H": [77, 118, 124]}, "centre's_charge_e": {"intrinsic": 1.16, "Bader": 2.18}, "dipole_moment_D": 1.72, "highest_filled_level_eV": -8.74, "orbital_gap_eV": 5.83, "zero_point_energy_kJ_per_mol": 83.4, "entropy_at_298_K_J_per_mol_K": 261, "strongest_harmonic_infrared_bands_[cm⁻¹,km/mol]": [[214, 36], [751, 116], [1840, 374], [1911, 633], [1960, 53]], "atoms_Å": "Ta 0.000 0.000 0.000; H 1.300 0.725 0.906; H -0.480 0.501 -1.599; H -0.580 1.622 0.271; H -0.894 -1.341 0.756; H 1.399 -0.394 -0.963"}}, {"species": "H2S", "name": "hydrogen sulfide", "formula": "H2S", "smiles": "S", "spin": "singlet"}, {"species": "TaH4(SH)", "name": "tetrahydrido(sulfanyl)tantalum", "formula": "H5STa", "spin": "singlet", "starts_relaxed": {"by the learned potential": 24, "by DFT, until clearly higher": 4}, "in_PBE0-D3(BJ)": {"bonds_to_the_centre": [{"ligand": "H", "count": 1, "distances_Å": {"Ta–H": 1.721}, "bond_order": 0.88, "relaxed_force_constant_N_per_m": 218, "ligand's_intrinsic_charge_e": -0.12}, {"ligand": "H", "count": 2, "distances_Å": {"Ta–H": 1.768}, "bond_order": 0.9, "relaxed_force_constant_N_per_m": 199, "ligand's_intrinsic_charge_e": -0.28}, {"ligand": "H", "count": 1, "distances_Å": {"Ta–H": 1.757}, "bond_order": 0.85, "relaxed_force_constant_N_per_m": 203, "ligand's_intrinsic_charge_e": -0.22}, {"ligand": "SH", "count": 1, "distances_Å": {"Ta–S": 2.302}, "bond_order": 1.3, "relaxed_force_constant_N_per_m": 246, "ligand's_intrinsic_charge_e": -0.14}], "angles_degrees": {"H–Ta–H": [64, 102, 118, 121], "H–Ta–S": [70, 101, 133]}, "centre's_charge_e": {"intrinsic": 1.03, "Bader": 2.14}, "dipole_moment_D": 1.54, "highest_filled_level_eV": -8.02, "orbital_gap_eV": 5.34, "zero_point_energy_kJ_per_mol": 95.6, "entropy_at_298_K_J_per_mol_K": 308, "strongest_harmonic_infrared_bands_[cm⁻¹,km/mol]": [[485, 144], [1856, 170], [1865, 299], [1893, 260], [1935, 84]], "atoms_Å": "Ta 0.000 0.000 0.000; H -0.073 0.592 -1.614; H 1.544 -0.443 0.738; H -1.472 -0.233 0.951; H -0.174 -1.204 -1.268; S 0.158 2.296 -0.010; H 0.258 2.334 1.346"}}, {"species": "H2", "name": "hydrogen", "formula": "H2", "smiles": "[H][H]", "spin": "singlet"}], "run_times": ["search over shapes, conformers and spins, with the learned potential OrbMol-v2, 4 runs (2 to 7 atoms): 10 to 32 s each on 4 vCPUs (AMD EPYC).", "PBE0-D3(BJ) relaxations and vibrations, in the DFT code, 4 runs (2 to 7 atoms): 3 to 399 s each on 4 vCPUs (AMD EPYC).", "single points in four functionals, with PBE0's charges and bond orders, in the DFT code, 5 runs (2 to 9 atoms): 10 to 82 s each on 4 vCPUs (AMD EPYC).", "PBE0 single points without and with spin–orbit coupling, in the DFT code, 5 runs (2 to 9 atoms): 3 to 11 s each on 4 vCPUs (AMD EPYC).", "CCSD(T) in a triple-zeta basis, and MP2 in a quadruple-zeta one, in the DFT code, 2 runs (6 to 7 atoms): 12 to 25 s each on 8 vCPUs (AMD EPYC).", "CCSD(T) in a triple-zeta basis, and MP2 in a quadruple-zeta one, in the DFT code, 2 runs (2 to 3 atoms): 3 to 7 s each on 4 vCPUs (AMD EPYC).", "search for the saddle point, with the learned potential OrbMol-v2 (9 atoms): 179 s on 4 vCPUs (AMD EPYC).", "PBE0-D3(BJ) saddle search and vibrations, in the DFT code (9 atoms): 416 s on 4 vCPUs (AMD EPYC).", "CCSD(T) in a triple-zeta basis, and MP2 in a quadruple-zeta one, in the DFT code (9 atoms): 26 s on 16 vCPUs (AMD EPYC)."]}